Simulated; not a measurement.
{"material": "amorphous SiO₂/largely crystalline HfO₂ with an oxide layer of 75% C and 25% Lu", "family": "dipole layers between amorphous silica and largely crystalline hafnia", "design": {"dopant": "Lu", "codopant": "C", "share": 75}, "added_cations_1e14_per_cm2": {"C": 5.44, "Lu": 1.81}, "method": "Learned potentials made this structure. NEP89 quenched the two films, and PET-MAD relaxed them, and then, with every mass set to 25 u, melted the middle of the stack at 5000 K, held it at 3200 K for 4.5 ps, cooled it to 1400 K in 9 ps and then to 100 K, and relaxed it. r²SCAN at 500 eV (PAW, Γ point, dipole correction) then relaxed it for up to 12 steps, towards 0.12 eV/Å. Atoms tagged 0 stayed where the potentials put them, and those tagged 2 moved as one body. The undoped stacks' and crystalline oxides' values were calculated beforehand in the DFT code, with the same PAW files. A threshold shift is the vacuum step of a blank, which is the same stack with a layer of HfO₂, less this stack's. In trials with C alone, no chain of bonds joined the silica to the hafnia in 12 of 16 cells. The shift of such a cell is that of two separate faces with the oxide between them, and not of a bonded gate stack. About half of the carbon was free CO₂.", "check_against_measurements": "This method missed its check: for six elements, differences between mean shifts were 0.32 V off, where 0.25 was allowed and predicting no change gives 0.44. That supports a large change's direction, and not its size. The other quantities are unchecked. No measured shift was compared for C. No measured shift was compared for Lu.", "limits": "There is no silicon channel, gate metal or fixed charge, and the layer was put at the interface by hand. The potentials have no explicit long-range electrostatics. PET-MAD's energies favour large dipoles more than r²SCAN's do, so it probably exaggerates differences between layers. The slab's free faces can set its gap. The melt's height is fixed by an assumed volume for each oxide, which the added thickness mostly repeats.", "note": "This is one small glass. Its step scatters from glass to glass by 0.6 to 1.2 V, depending on the layer, so only the mean of many is a prediction. A state's shares are as the DFT code divides it among the atoms, and another division would give other shares.", "zero_of_the_shifts": "The blank only adds HfO₂ to HfO₂, which should shift nothing, yet its vacuum step lies 0.26 ± 0.05 V from that of the stack with no layer, for an unknown cause. So the zero of these shifts is unsure by about that much, and those from the blank were mostly more negative than the measured ones.", "threshold_shift_of_all_cells_V": {"mean": -0.466, "standard_error": 0.112, "cells": 119, "mean_from_the_stack_with_no_layer": -0.196}, "left_out_of_the_mean_because": "the gap was under 0.2 eV", "r2SCAN": {"vacuum_step_hafnia_less_silica_eV": -2.075, "slab_gap_eV": 0.028, "highest_filled_state_shares": {"Si": 0.0, "O": 0.91, "Hf": 0.04, "C": 0.0, "Lu": 0.04}, "lowest_empty_state_shares": {"Si": 0.0, "O": 0.94, "Hf": 0.04, "C": 0.0, "Lu": 0.02}, "threshold_shift_V": 0.381, "largest_force_left_eV_per_angstrom": 0.148, "dopants": {"C": {"effective_coordination_number": 1.94, "oxygen_bond_angstrom": 1.172, "share_of_its_oxygens_on_Si": 0.17, "share_of_its_oxygens_on_Hf": 0.0}, "Lu": {"effective_coordination_number": 4.58, "oxygen_bond_angstrom": 2.18, "share_of_its_oxygens_on_Si": 0.3, "share_of_its_oxygens_on_Hf": 0.7}}, "Si_O_Si_bridges": 44, "oxygens_on_one_Si": 8, "O_O_bonds": 0}, "structure_from_the_learned_potentials": {"cell_angstrom": [10.5, 10.5, 30.0], "elements": "Si O O O O O Si O O O O O Si Si O Si O O O Si O O O Si O Si Si Si O O Si Si O Si Si Si O O O Si Si O Si O O Si O O O O O Si O Si O O O O Si O Si O Si O O O O O O O O O O O O O O O Hf Hf O O O O O Hf Hf Hf Hf O O O O O O O Hf O Hf Hf O Hf O Hf Hf O O O O O Hf O O O O O O Hf O O O Hf O O Hf Hf O Hf O O Hf O Hf Hf O Hf O O O O O O Hf Hf C C O C O C O O O C O O O O O O C Lu O O O Lu O", "tags": "11011111001111111000010010000111011000100000100000101010101000101110011111122212122121211121221121222221222111211212211212111112221221221112221111111111111111111111111", "positions_angstrom": [[0.68, 2.018, 11.528], [9.383, 3.806, 13.578], [5.498, 1.942, 7.748], [4.913, 7.628, 11.558], [2.218, 1.45, 11.712], [3.438, 8.35, 9.495], [2.641, 6.96, 9.322], [9.07, 3.53, 19.01], [8.62, 5.064, 6.649], [3.021, 6.167, 7.955], [3.191, 4.044, 14.889], [5.909, 5.357, 10.804], [4.708, 8.753, 10.405], [5.99, 2.131, 13.581], [5.724, 3.678, 13.998], [9.734, 4.416, 12.132], [8.394, 4.247, 11.206], [2.45, 4.68, 5.746], [6.457, 4.384, 7.978], [3.416, 8.642, 6.21], [3.221, 0.674, 7.388], [8.099, 5.886, 9.246], [1.993, 8.897, 7.006], [6.089, 3.212, 6.926], [3.051, 10.255, 14.339], [8.752, 9.887, 7.271], [2.376, 6.126, 6.44], [6.188, 8.374, 7.761], [5.011, 3.895, 5.923], [3.929, 1.796, 9.865], [4.537, 6.045, 11.434], [3.813, 1.163, 11.354], [9.232, 0.253, 5.971], [7.515, 5.518, 10.713], [9.109, 2.165, 13.741], [0.744, 7.982, 7.532], [3.233, 3.182, 7.741], [9.786, 8.64, 7.443], [1.09, 7.451, 9.06], [7.53, 5.58, 7.765], [8.826, 3.444, 6.55], [0.48, 1.343, 7.589], [0.002, 1.269, 6.029], [3.533, 9.895, 5.179], [3.189, 5.969, 10.49], [3.462, 3.5, 6.142], [7.404, 2.807, 6.078], [4.726, 8.61, 7.143], [8.807, 0.345, 8.59], [3.287, 2.171, 5.235], [7.952, 6.776, 11.702], [3.953, 1.818, 8.29], [10.054, 6.035, 12.188], [2.821, 0.724, 5.782], [4.12, 5.338, 12.789], [9.991, 2.781, 5.622], [4.875, 1.807, 12.39], [9.069, 2.975, 8.092], [4.539, 4.791, 14.281], [6.768, 6.92, 7.342], [9.789, 1.638, 8.649], [0.836, 6.633, 6.602], [3.043, 3.743, 16.51], [7.237, 9.408, 7.097], [4.342, 10.137, 11.145], [0.018, 1.679, 10.079], [10.184, 1.472, 12.684], [3.229, 7.18, 5.529], [1.272, 0.677, 5.268], [0.562, 3.666, 11.578], [7.572, 1.946, 13.181], [5.995, 8.692, 9.365], [0.924, 1.806, 20.97], [9.212, 5.351, 21.109], [8.84, 1.975, 21.129], [10.082, 5.415, 24.772], [2.025, 5.42, 24.811], [7.593, 3.672, 23.003], [5.812, 1.679, 16.808], [0.877, 0.165, 24.391], [3.951, 0.082, 16.447], [10.119, 3.664, 22.814], [2.026, 8.914, 24.811], [6.084, 1.727, 20.946], [4.826, 5.426, 24.752], [10.141, 0.204, 20.495], [3.457, 8.919, 23.276], [10.228, 3.528, 20.708], [2.757, 5.352, 19.249], [3.695, 8.933, 21.203], [4.828, 1.926, 24.754], [0.75, 9.138, 20.275], [10.119, 7.166, 22.815], [4.868, 7.171, 22.794], [3.683, 3.489, 19.232], [1.463, 6.457, 20.204], [8.71, 5.422, 23.299], [4.216, 6.824, 18.881], [8.709, 1.922, 23.298], [0.877, 7.167, 24.393], [7.595, 7.174, 23.003], [6.118, 0.174, 24.386], [4.827, 8.924, 24.75], [2.13, 1.977, 19.276], [0.878, 3.666, 24.393], [2.339, 0.166, 22.993], [4.867, 3.67, 22.798], [5.78, 0.91, 18.648], [9.128, 7.184, 19.052], [3.978, 5.399, 21.102], [6.119, 3.673, 24.386], [6.76, 6.767, 20.096], [7.177, 5.533, 17.459], [7.267, 5.424, 24.816], [8.427, 0.093, 19.269], [2.341, 3.67, 22.996], [10.082, 8.923, 24.77], [7.628, 8.676, 19.206], [3.567, 1.92, 21.193], [2.029, 1.916, 24.81], [6.003, 9.15, 20.296], [6.119, 7.174, 24.383], [6.676, 8.421, 17.551], [1.212, 3.954, 19.492], [4.922, 7.395, 20.658], [7.94, 5.386, 19.19], [3.217, 0.368, 19.129], [3.458, 1.919, 23.279], [7.269, 1.926, 24.821], [7.591, 0.176, 23.004], [4.946, 3.452, 20.752], [7.266, 8.925, 24.816], [3.457, 5.421, 23.278], [4.665, 0.205, 20.454], [2.338, 7.169, 22.991], [8.709, 8.925, 23.297], [8.859, 8.915, 21.203], [7.622, 2.216, 17.354], [9.877, 4.729, 16.389], [4.866, 0.172, 22.797], [10.086, 1.916, 24.767], [10.117, 0.163, 22.812], [10.346, 7.423, 20.66], [7.479, 1.939, 19.459], [9.142, 9.431, 15.714], [9.361, 5.564, 15.758], [9.576, 8.208, 12.228], [1.659, 8.055, 12.933], [4.546, 3.126, 16.818], [3.522, 10.44, 15.372], [6.611, 3.916, 19.768], [0.282, 1.193, 18.659], [1.874, 2.714, 17.043], [3.109, 7.85, 16.688], [1.515, 7.548, 13.964], [5.061, 5.99, 15.175], [2.034, 8.14, 16.804], [8.911, 6.417, 15.136], [8.646, 9.413, 14.672], [9.455, 1.774, 15.236], [9.212, 7.092, 12.048], [5.525, 6.717, 17.074], [9.648, 9.443, 16.762], [2.83, 5.186, 17.236], [5.76, 1.174, 14.858], [9.973, 2.44, 17.155], [1.866, 8.559, 11.91]]}, "structure_after_r2SCAN": {"cell_angstrom": [10.5, 10.5, 30.0], "elements": "Si O O O O O Si O O O O O Si Si O Si O O O Si O O O Si O Si Si Si O O Si Si O Si Si Si O O O Si Si O Si O O Si O O O O O Si O Si O O O O Si O Si O Si O O O O O O O O O O O O O O O Hf Hf O O O O O Hf Hf Hf Hf O O O O O O O Hf O Hf Hf O Hf O Hf Hf O O O O O Hf O O O O O O Hf O O O Hf O O Hf Hf O Hf O O Hf O Hf Hf O Hf O O O O O O Hf Hf C C O C O C O O O C O O O O O O C Lu O O O Lu O", "tags": "11011111001111111000010010000111011000100000100000101010101000101110011111122212122121211121221121222221222111211212211212111112221221221112221111111111111111111111111", "positions_angstrom": [[0.644, 1.958, 11.543], [9.294, 3.696, 13.609], [5.498, 1.942, 7.748], [4.917, 7.559, 11.56], [2.165, 1.354, 11.71], [3.418, 8.318, 9.535], [2.627, 6.933, 9.321], [8.821, 3.51, 18.959], [8.62, 5.064, 6.649], [3.021, 6.167, 7.955], [3.051, 3.906, 14.83], [5.936, 5.308, 10.822], [4.707, 8.7, 10.418], [5.898, 2.027, 13.555], [5.622, 3.554, 14.061], [9.715, 4.346, 12.189], [8.417, 4.218, 11.21], [2.45, 4.68, 5.746], [6.457, 4.384, 7.978], [3.416, 8.642, 6.21], [3.221, 0.674, 7.388], [8.106, 5.876, 9.252], [1.993, 8.897, 7.006], [6.089, 3.212, 6.926], [2.831, 10.25, 14.199], [8.752, 9.887, 7.271], [2.376, 6.126, 6.44], [6.188, 8.374, 7.761], [5.011, 3.895, 5.923], [3.896, 1.734, 9.863], [4.54, 5.981, 11.401], [3.756, 1.087, 11.335], [9.232, 0.253, 5.971], [7.541, 5.493, 10.714], [9.009, 2.058, 13.7], [0.744, 7.982, 7.532], [3.233, 3.182, 7.741], [9.786, 8.64, 7.443], [1.082, 7.438, 9.065], [7.53, 5.58, 7.765], [8.826, 3.444, 6.55], [0.48, 1.343, 7.589], [0.002, 1.269, 6.029], [3.533, 9.895, 5.179], [3.204, 5.911, 10.456], [3.462, 3.5, 6.142], [7.404, 2.807, 6.078], [4.726, 8.61, 7.143], [8.807, 0.345, 8.59], [3.287, 2.171, 5.235], [7.974, 6.738, 11.728], [3.953, 1.818, 8.29], [10.029, 5.954, 12.342], [2.821, 0.724, 5.782], [4.087, 5.23, 12.74], [9.991, 2.781, 5.622], [4.79, 1.771, 12.377], [9.069, 2.975, 8.092], [4.408, 4.646, 14.222], [6.768, 6.92, 7.342], [9.789, 1.638, 8.649], [0.836, 6.633, 6.602], [2.879, 3.636, 16.449], [7.237, 9.408, 7.097], [4.318, 10.072, 11.179], [-0.006, 1.688, 10.088], [10.11, 1.391, 12.671], [3.229, 7.18, 5.529], [1.272, 0.677, 5.268], [0.561, 3.601, 11.681], [7.473, 1.855, 13.15], [5.986, 8.662, 9.376], [0.664, 1.76, 20.912], [8.96, 5.334, 21.03], [8.58, 1.923, 21.067], [9.786, 5.383, 24.724], [1.729, 5.388, 24.763], [7.297, 3.64, 22.955], [5.609, 1.49, 16.736], [0.581, 0.133, 24.344], [3.713, 0.021, 16.329], [9.823, 3.632, 22.766], [1.73, 8.882, 24.763], [5.802, 1.706, 20.87], [4.53, 5.394, 24.705], [9.857, 0.156, 20.498], [3.161, 8.887, 23.228], [9.949, 3.506, 20.67], [2.538, 5.335, 19.148], [3.408, 8.905, 21.128], [4.532, 1.894, 24.706], [0.501, 9.066, 20.433], [9.823, 7.134, 22.767], [4.572, 7.139, 22.746], [3.469, 3.468, 19.153], [1.104, 6.463, 19.885], [8.414, 5.39, 23.251], [3.949, 6.826, 18.851], [8.413, 1.89, 23.25], [0.581, 7.135, 24.345], [7.299, 7.142, 22.955], [5.822, 0.142, 24.338], [4.53, 8.892, 24.702], [1.934, 1.969, 19.233], [0.582, 3.634, 24.345], [2.043, 0.134, 22.945], [4.57, 3.638, 22.75], [5.575, 0.745, 18.615], [8.815, 7.181, 19.014], [3.669, 5.374, 21.028], [5.823, 3.641, 24.338], [6.492, 6.727, 20.09], [6.858, 5.608, 17.424], [6.97, 5.392, 24.768], [8.19, 0.052, 19.231], [2.045, 3.638, 22.948], [9.786, 8.891, 24.722], [7.344, 8.669, 19.202], [3.281, 1.899, 21.113], [1.732, 1.884, 24.763], [5.767, 9.11, 20.366], [5.823, 7.142, 24.335], [6.345, 8.422, 17.534], [1.014, 3.943, 19.566], [4.661, 7.354, 20.643], [7.66, 5.368, 19.157], [2.978, 0.346, 19.063], [3.162, 1.887, 23.231], [6.973, 1.894, 24.773], [7.295, 0.144, 22.956], [4.678, 3.446, 20.708], [6.97, 8.893, 24.769], [3.161, 5.389, 23.23], [4.404, 0.148, 20.43], [2.042, 7.137, 22.944], [8.413, 8.893, 23.249], [8.588, 8.881, 21.129], [7.385, 2.127, 17.31], [9.615, 4.664, 16.39], [4.57, 0.14, 22.75], [9.79, 1.884, 24.719], [9.821, 0.131, 22.764], [10.038, 7.332, 20.628], [7.218, 1.897, 19.405], [8.445, 9.282, 15.668], [9.1, 5.471, 15.712], [9.485, 8.086, 12.652], [1.65, 7.644, 13.213], [4.311, 2.897, 16.785], [3.295, 10.406, 15.239], [6.358, 3.884, 19.726], [0.051, 1.16, 18.669], [1.646, 2.697, 17.036], [2.715, 7.954, 16.778], [1.459, 7.236, 14.284], [4.856, 5.861, 15.152], [1.669, 8.241, 17.075], [8.636, 6.296, 15.064], [7.719, 9.284, 14.768], [9.292, 1.625, 15.206], [9.172, 7.007, 12.258], [5.158, 6.738, 16.998], [9.172, 9.278, 16.582], [2.745, 5.102, 17.156], [5.645, 1.025, 14.803], [9.714, 2.379, 17.091], [1.887, 8.059, 12.157]]}, "run_times": ["melt and quench of 2 cells with the learned potential PET-MAD, 64 runs (167 atoms): 2,391 to 5,762 s each on 4 vCPUs (AMD EPYC, Intel Xeon).", "r²SCAN relaxation, 122 runs (167 atoms): 195 to 1,183 s each on 16 vCPUs (AMD EPYC, Intel Xeon).", "HSE06 single point, 4 runs (167 atoms): 502 to 599 s each on 16 vCPUs (AMD EPYC).", "r²SCAN relaxation (167 atoms): 534 s on 16 vCPUs (AMD EPYC)."]}